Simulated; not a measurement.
{"formula": "Ba4PdAu3", "space_group": "Pmm2", "property": "optical response and colour of a metal", "method": {"name": "r²SCAN", "program": "dft", "known_error": "In our tests on 21 metals, its reflectance near 633 nm missed the measured one by 4 percentage points in the median, but by 19 to 28 in copper, TiN and AuAl₂, and in an earlier test by 38 in VN."}, "notes": ["The spectrum is that of independent particles, without local fields or spin–orbit coupling. The free electrons' damping isn't calculated, but taken as 0.1 eV. The transitions between bands are smeared by 0.1 eV, and their lifetimes, which would smooth peaks and dips, are left out.", "A reflectance is a flat surface's at normal incidence, and the colour is that of its mirror reflection in daylight. They and ε are means over polarisations. The film is free-standing and has that mean ε, and the sunlight is AM1.5G. The sphere is far smaller than the wavelength, and a value for a range is a mean over photon energy.", "r²SCAN puts the filled d bands of Au too high, so any transitions from them begin too low, in a true metal by some tenths of an eV.", "The lowest plasmon is taken as the first energy at which ε₁ rises through zero with an ε₂ under 2, or under 5 if that zero is sharp. The strongest peak of energy loss can lie far higher."], "structure": {"cell": {"a": 4.483, "b": 4.85, "c": 12.136}, "sites": [["Ba", "1a", 0, 0, 0], ["Ba", "1b", 0, 0.5, 0.2785], ["Ba", "1c", 0.5, 0, 0.5111], ["Ba", "1d", 0.5, 0.5, 0.7774], ["Pd", "1a", 0, 0, 0.7139], ["Au", "1b", 0, 0.5, 0.5689], ["Au", "1c", 0.5, 0, 0.2198], ["Au", "1d", 0.5, 0.5, 0.0627]], "relaxed_in": "r²SCAN", "starting_structure": "a calculated one from the Alexandria database"}, "values": {"unscreened_plasma_energy_of_free_electrons_eV": 3.53, "least_unscreened_plasma_energy_over_polarisations_eV": 2.59, "polarisation_of_plasmon_and_onset": "along b", "lowest_plasmon_eV": 7.26, "interband_onset_eV": null, "reflectance_percent": {"450 nm": 35, "550 nm": 40, "633 nm": 43, "650 nm": 44}, "permittivity_at_633_nm": {"ε1": -1.1, "ε2": 8.7}, "interband_ε2": {"0.5 eV": 24, "0.75 eV": 17, "1 eV": 14, "1.25 eV": 13, "1.5 eV": 13, "2 eV": 8.4, "3 eV": 7.2, "5 eV": 4.8}, "plasmonic_quality_−ε1/ε2_at_633_nm": 0.12, "colour_CIELAB": {"L*": 69, "a*": 2, "b*": 6, "C*": 6}, "sunlight_absorbed_by_an_opaque_piece_percent": 51, "daylight_through_a_10_nm_film_percent": 47, "width_of_hyperbolic_range_eV": 0.0, "absorption_of_a_small_sphere_in_water_um2_per_um3": {"400 to 700 nm": 27, "700 to 1350 nm": 11}, "mean_interband_ε2_from_800_to_2500_nm": 15}, "ground_state": {"method": "r²SCAN", "program": "dft", "energy_above_hull_meV_per_atom": 4, "magnetic_order": "none"}, "notes_on_the_results": {"notes": ["The free electrons' plasma energy is 3.53 eV (3.7 along a, 4.1 along b and 2.6 along c). The plasmon is given for light polarised along b, where the crystal conducts best. With the transitions between bands, the lowest plasmon lies at 7.26 eV, where that polarisation's ε₁ rises through zero and ε₂, with the free electrons' part, is 1.7. By axis, the lowest plasmons are: 7.93 eV (a zero at 1.31 eV is too damped) along a, 7.26 eV along b and 7.55 eV (a zero at 1.94 eV is too damped) along c.", "Up to 8 eV, the mean ε₂ of the transitions between bands has a local peak of 5.6 at 4.8 eV. For light polarised along b, the ε₂ of the transitions between bands is already over 1 at 0.3 eV, the lowest energy that is looked at, so no onset is given. A clear window, in which it stays under 1 just above the plasmon, is looked for only where the plasmon lies under 5 eV.", "At 633 nm, by axis, ε is −1.4 + 8.1i along a, −1.9 + 9.5i along b and 0.12 + 8.5i along c. Depending on the polarisation, it reflects 43% along a, 46% along b and 39% along c, a contrast of 7 points.", "The absorption of a small sphere of it in water has no strong, clear peak between 0.5 and 5 eV, but rises to 80 μm² per μm³ by 5 eV. The sphere's plasmon needs ε₁ near −3.5 and a small ε₂.", "From 1.95 eV to 5.64 eV, ε₁ is negative for one polarisation and positive for another, and that is the widest of several such stretches. But to count as hyperbolic it has to be larger in size than ε₂ in both, and no such range is 0.05 eV wide. Within that stretch it comes nearest at 3.92 eV, where ε is 1.9 + 3.3i along a, −1.6 + 4.9i along b and −1.4 + 5.5i along c."]}, "run_times": {"this_property": ["r²SCAN single point with independent-particle optics (8 atoms, 240 k-points, 120-point k-mesh for the optics, 156 bands, k·p interpolation between the k-points): 2.3 min on 4 vCPUs (AMD EPYC)."]}}